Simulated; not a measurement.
{"material": "amorphous Zn₄₆In₃₄Zr₂₀ oxide", "family": "amorphous oxide semiconductors", "design": {"base": "Zn", "second": "In", "second_percent": 34, "third": "Zr", "third_percent": 20, "fourth": null, "fourth_percent": 0}, "nominal_atomic_percent": {"In": 14.35, "O": 57.81, "Zn": 19.41, "Zr": 8.44}, "method": "One cell of this glass, which learned potentials quenched from the melt and DFT then relaxed. One cell's values scatter about the glass's. Springs kept the hot anions from pairing. So fast a quench leaves more disorder than a real glass has, and the composition may really crystallise or unmix. VASP then calculated the cells in r²SCAN+rVV10 at one k-point, without spin. A cell counts as relaxed if no force is over 0.15 eV/Å. A learned potential proposes how the ions follow a strain or a field, and directions in which it slides are pinned. That can leave one cell's modulus a fifth too high. The moduli are Voigt's averages, an upper bound. Neighbours are counted within 1.32 times the cation's usual distance to its three nearest anions, and their means are over the cations. The mean bond length averages each kind of bond's median. The formation energy is from the elements' crystals and molecules, whose runs had their own cutoff and k-meshes, with no correction. The electrons' responses are plain r²SCAN's. ε∞ is from our DFT code, by perturbation theory on a 3×3×3 mesh, with the cells as VASP had relaxed them. The ions' part of κ is VASP's, with Born charges from a finite field at one k-point. The spectrum is VASP's, of independent electrons on a 3×3×3 mesh, with the empty bands raised by HSE06's shift. Tauc's line is fitted where α is 30,000 to 200,000 per cm, and no gap is given where it ends well below the cells' lowest transitions. The index is at 633 nm, from our DFT code's ε∞, with that spectrum's dispersion.", "check_against_measurements": {"summary": "Against measurements on dense films and bulk glasses of oxides and oxynitrides, this method's mean error, and its root-mean-square error in a change, were: density 1% low and 5% (45 cases); Young's modulus 18% low and 21% (29 cases); index 1% high and 3% (34 cases); dielectric constant κ 3% low and 37% (76 cases); Tauc gap 13% low and 23% (31 cases, and 1 with no value). Over amorphous materials of all sorts, they were 1% high and 2% for 50 bond lengths, and 1% high and 13% for 53 coordination numbers. No formation energy or thermal conductivity was compared. Those cases had ε∞ from VASP's finite field at one k-point, so the index and κ with our DFT code's ε∞ haven't been compared with measurements.", "properties": {"density": {"bar": "met", "least_change_taken_as_resolved": "12%"}, "Young's modulus": {"bar": "missed, with an error in a change of 21% (23% among films), against a bar of 11% and 64% for predicting no change", "least_change_taken_as_resolved": "26%"}, "refractive index": {"bar": "missed, with an error in a change of 4.1% among films, against a bar of 3.5% and 19% for predicting no change", "least_change_taken_as_resolved": "7%"}, "dielectric constant κ": {"bar": "missed, with an error in a change of 37% (45% among films), against a bar of 15% and 90% for predicting no change", "least_change_taken_as_resolved": "57%"}, "mean bond length": {"bar": "missed, with an error in a change of 2.7% among films, against a bar of 2% and 22% for predicting no change", "least_change_taken_as_resolved": "4%"}, "mean coordination number": {"bar": "missed, with an error in a change of 13% (15% among films), against a bar of 10% and 69% for predicting no change", "least_change_taken_as_resolved": "17%"}}}, "atoms_in_the_cell": {"In": 14, "O": 56, "Zn": 19, "Zr": 8}, "density_g_per_cm3": 6.001, "youngs_modulus_gpa": 100.822, "mean_coordination": 4.976, "mean_bond_length_angstrom": 2.08, "formation_energy_ev_per_atom": -2.12, "static_dielectric_constant": 16.76, "refractive_index": 2.12, "bulk_modulus_gpa": 98.486, "shear_modulus_gpa": 37.921, "electronic_dielectric_constant": 4.311, "hse06_gap_between_levels_at_gamma_ev": 3.073, "failures": [], "structure_from_the_learned_potential": {"cubic_cell_side_angstrom": 10.745, "positions_angstrom": {"In": [[8.961, 2.261, 7.23], [8.033, 4.856, 5.084], [7.031, 8.396, 4.681], [7.101, 5.564, 2.135], [9.383, 10.147, 9.67], [6.534, 0.589, 10.215], [3.85, 0.795, 5.283], [0.944, 7.376, 8.686], [1.859, 8.768, 2.874], [5.046, 3.856, 5.038], [6.88, 7.925, 10.062], [3.714, 1.817, 10.61], [0.65, 10.586, 7.091], [0.849, 4.562, 10.366]], "O": [[3.228, 10.466, 3.41], [8.986, 5.494, 3.036], [5.268, 0.985, 1.274], [6.17, 7.274, 3.027], [4.956, 10.557, 6.776], [5.493, 2.398, 9.702], [3.614, 8.447, 1.665], [8.368, 0.989, 3.227], [10.192, 6.102, 9.906], [8.665, 8.924, 3.301], [1.511, 4.959, 1.544], [1.911, 1.038, 5.959], [6.914, 5.874, 0.106], [2.213, 2.863, 9.458], [3.679, 10.577, 9.873], [0.506, 6.902, 6.726], [4.588, 3.876, 1.275], [0.945, 4.825, 4.486], [3.871, 5.103, 3.817], [5.456, 7.568, 5.805], [1.359, 3.662, 6.828], [2.752, 7.658, 4.437], [7.298, 1.323, 8.244], [3.532, 5.693, 6.664], [6.331, 4.886, 6.419], [7.509, 3.317, 1.392], [2.104, 5.598, 9.08], [4.98, 4.713, 8.69], [4.719, 7.816, 9.106], [8.404, 0.59, 0.488], [8.16, 9.782, 5.883], [0.372, 7.395, 2.461], [6.31, 9.318, 0.827], [9.608, 3.841, 5.93], [10.498, 2.768, 3.109], [10.265, 1.086, 8.386], [2.374, 2.14, 1.357], [1.588, 8.061, 10.546], [8.604, 6.93, 5.332], [8.903, 8.452, 0.209], [10.081, 1.22, 5.652], [8.01, 3.857, 8.453], [7.261, 9.715, 9.024], [0.456, 10.457, 2.951], [10.262, 3.062, 0.157], [0.172, 9.236, 5.425], [2.189, 9.093, 7.684], [2.454, 2.574, 3.958], [7.277, 6.816, 8.294], [6.012, 10.116, 3.909], [10.239, 8.973, 8.18], [0.4, 0.051, 10.726], [4.31, 2.854, 6.763], [7.144, 2.412, 5.943], [6.592, 4.286, 3.691], [5.118, 1.995, 4.018]], "Zn": [[6.888, 1.14, 4.5], [2.45, 5.782, 5.065], [10.744, 4.781, 2.787], [9.46, 8.179, 6.581], [8.132, 9.617, 1.613], [0.116, 5.167, 6.377], [5.692, 4.353, 10.482], [9.654, 7.255, 3.659], [1.82, 1.01, 2.748], [3.556, 7.79, 10.618], [1.963, 9.951, 10.309], [5.893, 2.637, 2.27], [4.041, 9.599, 8.152], [6.865, 10.44, 7.186], [1.824, 8.248, 5.972], [0.602, 1.767, 9.908], [8.427, 5.516, 9.267], [10.495, 7.471, 0.659], [4.573, 7.015, 4.03]], "Zr": [[9.67, 10.48, 4.271], [5.428, 6.479, 7.471], [9.112, 2.222, 1.652], [2.995, 4.124, 7.894], [2.913, 3.867, 2.408], [0.753, 2.696, 5.081], [6.236, 3.08, 7.785], [4.966, 9.938, 2.256]]}}, "structure_relaxed_by_dft": {"cubic_cell_side_angstrom": 10.739, "positions_angstrom": {"In": [[8.957, 2.256, 7.23], [8.02, 4.838, 5.082], [7.026, 8.384, 4.675], [7.102, 5.56, 2.121], [9.381, 10.142, 9.669], [6.525, 0.589, 10.213], [3.841, 0.806, 5.29], [0.941, 7.376, 8.685], [1.857, 8.759, 2.869], [5.034, 3.85, 5.02], [6.87, 7.919, 10.051], [3.716, 1.84, 10.605], [0.644, 10.57, 7.093], [0.856, 4.567, 10.351]], "O": [[3.225, 10.457, 3.414], [8.977, 5.484, 3.035], [5.264, 0.995, 1.272], [6.175, 7.258, 3.022], [4.953, 10.544, 6.769], [5.492, 2.402, 9.685], [3.604, 8.45, 1.643], [8.359, 0.996, 3.228], [10.199, 6.099, 9.877], [8.666, 8.911, 3.307], [1.511, 4.963, 1.537], [1.902, 1.035, 5.961], [6.91, 5.884, 0.094], [2.206, 2.884, 9.459], [3.703, 10.592, 9.873], [0.517, 6.899, 6.726], [4.573, 3.868, 1.263], [0.928, 4.823, 4.49], [3.852, 5.101, 3.815], [5.446, 7.566, 5.793], [1.344, 3.665, 6.844], [2.75, 7.653, 4.43], [7.291, 1.327, 8.241], [3.524, 5.701, 6.662], [6.311, 4.884, 6.402], [7.497, 3.335, 1.359], [2.147, 5.623, 9.102], [4.98, 4.708, 8.683], [4.718, 7.802, 9.101], [8.404, 0.59, 0.494], [8.158, 9.778, 5.875], [0.379, 7.378, 2.473], [6.302, 9.317, 0.825], [9.6, 3.83, 5.923], [10.494, 2.756, 3.112], [10.259, 1.08, 8.392], [2.363, 2.143, 1.354], [1.58, 8.045, 10.55], [8.593, 6.913, 5.341], [8.889, 8.438, 0.204], [10.07, 1.222, 5.653], [8.009, 3.872, 8.412], [7.256, 9.707, 9.02], [0.457, 10.442, 2.947], [10.264, 3.065, 0.156], [0.175, 9.231, 5.427], [2.192, 9.086, 7.697], [2.46, 2.58, 3.97], [7.286, 6.828, 8.264], [6.019, 10.103, 3.896], [10.223, 8.961, 8.181], [0.414, 0.027, 10.718], [4.299, 2.848, 6.754], [7.138, 2.428, 5.936], [6.58, 4.282, 3.673], [5.112, 1.982, 4.021]], "Zn": [[6.878, 1.127, 4.515], [2.431, 5.787, 5.063], [10.736, 4.784, 2.779], [9.444, 8.159, 6.587], [8.121, 9.598, 1.62], [0.1, 5.168, 6.384], [5.711, 4.347, 10.477], [9.657, 7.239, 3.675], [1.819, 1.018, 2.761], [3.535, 7.718, 10.605], [1.996, 9.926, 10.308], [5.895, 2.639, 2.277], [4.054, 9.594, 8.164], [6.867, 10.424, 7.19], [1.842, 8.246, 5.972], [0.615, 1.753, 9.916], [8.437, 5.528, 9.228], [10.482, 7.472, 0.673], [4.568, 6.998, 4.022]], "Zr": [[9.666, 10.475, 4.265], [5.425, 6.48, 7.465], [9.101, 2.23, 1.641], [2.996, 4.134, 7.896], [2.906, 3.868, 2.402], [0.747, 2.7, 5.084], [6.224, 3.079, 7.773], [4.952, 9.941, 2.248]]}}, "run_times": ["r²SCAN response to a field in our DFT code, 4 runs (97 to 100 atoms): 26 to 28 s each on one H100."]}